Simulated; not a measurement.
{"formula": "Cu2CdGeS4", "space_group": "Pmn2_1", "property": "relaxed structure and ground state", "method": {"name": "r²SCAN0", "program": "dft", "in_general": "The crystal is relaxed with density functional theory in a plane-wave PAW code, using r²SCAN0, a hybrid of r²SCAN with a quarter of exact exchange, with spin. DFT starts from a learned potential's guess (PET-MAD or PET-OMat) where that lies near the starting structure, and from the starting structure too where the guess goes far. A few collinear magnetic orders are tried wherever a moment survives, and the relaxation keeps the starting symmetry unless such an order lowers it. All this is at 0 K, for perfectly ordered crystals, without zero-point energy, spin–orbit coupling, a Hubbard U or long-range dispersion forces. Here r²SCAN relaxes each crystal first and searches its magnetic orders. r²SCAN0 then relaxes it again on a coarser k-mesh, and its energy is corrected to the usual mesh by the change that r²SCAN shows between the two. In HSE06, where we tested it, that leaves an error of about 2 meV per atom in an insulator, and up to 20 in a metal. Where both functionals give a crystal no moments and a gap of over 0.15 eV, and r²SCAN shows that the coarser mesh displaces its structure, that is corrected in the same way.", "caveats": ["r²SCAN0 is meant for wide gaps. In our tests, those that it put under 5 eV were 0.8 eV too wide on average."]}, "values": {"volume_Å3_per_atom": 19.84, "density_g_per_cm3": 4.61, "formation_energy_eV_per_atom": -0.621, "band_gap_eV": 2.71, "least_direct_gap_eV": 2.71, "magnetic_order": "none"}, "structure": {"cell": {"a": 7.705, "b": 6.547, "c": 6.293}, "sites": [["Cu", "4b", 0.2488, 0.1741, 0], ["Cd", "2a", 0, 0.3426, 0.4964], ["Ge", "2a", 0, 0.6782, 0.9955], ["S", "2a", 0, 0.3519, 0.8997], ["S", "2a", 0, 0.7016, 0.3476], ["S", "4b", 0.229, 0.8417, 0.8665]], "relaxed_in": "r²SCAN0", "starting_structure": "a measured one from the Crystallography Open Database", "before_relaxation": {"space_group": "Pmn2_1", "cell": {"a": 7.692, "b": 6.555, "c": 6.299}, "sites": [["Cu", "4b", 0.248, 0.176, 0], ["Cd", "2a", 0, 0.348, 0.495], ["Ge", "2a", 0, 0.679, 0.99], ["S", "2a", 0, 0.351, 0.894], ["S", "2a", 0, 0.699, 0.338], ["S", "4b", 0.226, 0.844, 0.859]]}}, "measured": ["Measured at an unlisted temperature: a = 7.692 Å, b = 6.555 Å and c = 6.299 Å (Parthé et al., Acta Crystallographica B 25, 1164, 1969; COD 2107119). The relaxed volume is 0.1% smaller. In the measured cell, the relaxed fractional coordinates put every atom within 0.05 Å of its measured place."], "notes_on_the_results": {"notes": ["Relaxed Cu₂CdGeS₄: space group Pmn2_1, 16 atoms in the primitive cell, 19.84 Å³ per atom, 4.61 g/cm³", "Neighbours: Cu has 4 S at 2.31 to 2.34 Å [CuS₄ tetrahedron, angles 104 to 114°]. Cd has 4 S (1 at 2.53, 1 at 2.54 and 2 at 2.55 Å) [CdS₄ tetrahedron]. Ge has 4 S at 2.22 Å [GeS₄ tetrahedron]. S1 has 1 Ge at 2.22 Å, 2 Cu at 2.33 Å and 1 Cd at 2.54 Å. S2 has 1 Ge at 2.22 Å, 2 Cu at 2.31 Å and 1 Cd at 2.53 Å. S3 has 1 Ge at 2.22 Å, 2 Cu at 2.32 and 2.34 Å and 1 Cd at 2.55 Å. The shortest Cu–Cd distance is 3.71 Å, Cu–Ge 3.77 Å, Cd–Ge 3.83 Å and Cu–Cu 3.83 Å.", "Formation energy: −0.621 eV per atom, from fcc Cu (space group Fm-3m), hcp Cd (space group P6_3/mmc), Ge (space group Fd-3m) and orthorhombic S₈ (space group Fddd).", "Magnetism: no moments. No lower state with moments came from a search in r²SCAN, or from a start with high spins in r²SCAN0.", "r²SCAN had relaxed the crystal to 19.79 Å³ per atom.", "Band gap (r²SCAN0): 2.71 eV, direct, at Γ. On this structure r²SCAN's gap is 0.91 eV, and direct. r²SCAN0 is meant for wide gaps. In our tests, those that it put under 5 eV were 0.8 eV too wide on average."]}, "run_times": {"this_calculation": ["r²SCAN single point (16 atoms, 36 k-points, spin-polarised): 7 s on 16 vCPUs (AMD EPYC).", "r²SCAN single point, 4 runs (16 atoms): from 22 s (36 k-points) to 49 s (128 k-points) on 4 vCPUs, summing to 2.6 min.", "r²SCAN relaxation (16 atoms, 72 k-points, 4 steps): 25 s on 4 vCPUs (AMD EPYC 9R45).", "r²SCAN0 single point, 3 runs (16 atoms): from 32 s (54 k-points) to 2.8 min (36 k-points) on 16 vCPUs, summing to 5.8 min.", "r²SCAN0 single point, 2 runs (16 atoms, 36 k-points): 6.9 min and 13 min (spin-polarised) on 16 vCPUs (Intel Xeon).", "PBEsol+U single point (16 atoms, 8 k-points, spin-polarised): 10 s on 4 vCPUs (Intel Xeon 6975P-C).", "r²SCAN0 relaxation (16 atoms, 36 k-points, 5 steps): 72 s on 16 vCPUs (AMD EPYC).", "r²SCAN single point with band energies (16 atoms, 72 k-points, bands at 95 k-points): 16 s on 16 vCPUs (Intel Xeon).", "r²SCAN single point with band energies (16 atoms, 72 k-points, bands at 4 k-points): 23 s on 4 vCPUs (AMD EPYC).", "Together these used 7.6 vCPU-hours."]}}